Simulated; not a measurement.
{"formula": "MnCoNiGe", "space_group": "F-43m", "property": "relaxed structure and formation energy", "method": {"name": "r²SCAN", "program": "dft", "known_error": "On magnetic metals in our tests, it missed measured formation enthalpies by 0.08 eV per atom and volumes by 2% on average. Its competing phases and elements may have used any of our builds. Put on one zero, their energies agreed within 0.13 meV per atom in nine of ten, but about one magnetic run in fifty ended in another state."}, "notes": ["A learned potential took the relaxation's first steps, and DFT finished it. No distortion of lower symmetry was looked for, except any that an order of spins or orbitals brings, so the crystal may be unstable against one.", "The hull is built from a list of measured and predicted phases of these elements, in the same method. Most of those were relaxed by a learned potential and then loosely by DFT, which in a few left the potential's cell as it was.", "In our tests the cohesive energies of 22 transition metals missed by 0.4 eV per atom on average, and a compound carries its elements' errors in proportion.", "The states at the Fermi level are averaged over about 0.1 eV.", "Our list of phases has no other structure of this formula, so none was compared.", "r²SCAN puts the magnetic metals Cr, Fe and Co too low in energy beside many of their compounds, so one that has been made can seem unstable, most of all where that element is among its competing phases. In our tests, the formation energies of CoSb, Co₂P, Zr₂Co, HfCo₂, FeGe, FeSi and Cr₃Si lay about 0.1 to 0.2 eV per atom above measured ones, but those of Pt's alloys with Cr or Fe (CrPt₃, FePt, FePt₃ and Fe₃Pt) lay about as far below.", "r²SCAN can give a metal moments that are too large, or that the real one lacks, and can choose the wrong order."], "values": {"formation_energy_eV_per_atom": -0.291, "energy_above_hull_meV_per_atom": 13, "cohesive_energy_eV_per_atom": 4.41, "band_gap_eV": 0.0, "states_at_fermi_level_per_eV_per_atom": 0.25, "unenhanced_sommerfeld_coefficient_mJ_per_K2_per_mol_of_atoms": 0.58, "density_g_per_cm3": 8.43, "volume_Å3_per_atom": 12.08, "magnetic_order": "ferromagnetic", "kind_of_order_is_decided_in_this_method": true, "net_moment_μB_per_formula_unit": 5.97, "dimensions_of_bonding": 3, "is_polar": false, "nearest_neighbours_Å": {"Co–Ge": 2.5, "Mn–Ni": 2.5}, "neighbours": {"Mn": "4 Ni at 2.50 Å, 4 Co at 2.50 Å and 6 Ge at 2.89 Å", "Co": "4 Ge at 2.50 Å, 4 Mn at 2.50 Å and 6 Ni at 2.89 Å", "Ni": "4 Mn at 2.50 Å, 4 Ge at 2.50 Å and 6 Co at 2.89 Å", "Ge": "4 Co at 2.50 Å, 4 Ni at 2.50 Å and 6 Mn at 2.89 Å"}, "lowest_mixture_of_other_formulas": [{"formula": "Mn2Co3NiGe2", "space_group": "I-42d", "share_of_atoms": 0.667, "formation_energy_eV_per_atom": -0.3, "structure_is_from": "our own calculations"}, {"formula": "Mn6Ni16Ge7", "space_group": "Fm-3m", "share_of_atoms": 0.22, "formation_energy_eV_per_atom": -0.304, "structure_is_from": "the Materials Project"}, {"formula": "MnNiGe", "space_group": "P-62m", "share_of_atoms": 0.068, "formation_energy_eV_per_atom": -0.334, "structure_is_from": "our own calculations"}, {"formula": "Mn2Ni3Ge", "space_group": "P6_3/mmc", "share_of_atoms": 0.045, "formation_energy_eV_per_atom": -0.312, "structure_is_from": "our own calculations"}], "energy_above_that_mixture_meV_per_atom": 13}, "measured": ["Measured on MnGeCoNi (alloy, Fm-3m): saturation moment per atom 1.025 μB (5 K, magnetisation isotherm to 50 kOe)."], "structure": {"cell": {"a": 5.781}, "sites": [["Mn", "4a", 0, 0, 0], ["Co", "4c", 0.25, 0.25, 0.25], ["Ni", "4d", 0.75, 0.75, 0.75], ["Ge", "4b", 0.5, 0.5, 0.5]], "relaxed_in": "r²SCAN", "before_relaxation": {"source": "a calculated one from the Alexandria database", "space_group": "F-43m", "cell": {"a": 5.786}, "sites": [["Mn", "4a", 0, 0, 0], ["Co", "4c", 0.25, 0.25, 0.25], ["Ni", "4d", 0.75, 0.75, 0.75], ["Ge", "4b", 0.5, 0.5, 0.5]]}}, "notes_on_the_results": {"notes": ["The formation energy is relative to antiferromagnetic δ-Mn (lower in r²SCAN than its usual form), ferromagnetic fcc Co (lower in r²SCAN than its usual form), ferromagnetic fcc Ni and diamond Ge."]}, "run_times": {"relaxation_and_ground_state": ["The learned potential PET-OMat, first guess at the structure, which DFT may not use (4 atoms): 7 s on 4 vCPUs (Intel Xeon).", "r²SCAN single point, 12 runs (spin-polarised): from 6 s (4 atoms, 6×6×6 k-mesh) to 43 s (16 atoms, 216 k-points, light settings) on 4 vCPUs (AMD EPYC), summing to 3.6 min.", "r²SCAN single point, 2 runs (16 atoms, spin-polarised): 15 s (216 k-points, light settings) and 30 s (480 k-points) on 16 vCPUs (AMD EPYC).", "r²SCAN relaxation (4 atoms, 9×9×9 k-mesh, spin-polarised, 5 steps): 11 s on 4 vCPUs (AMD EPYC).", "r²SCAN relaxation, 3 runs (spin-polarised): from 9 s (8 atoms, 500 k-points, 5 steps) to 33 s (16 atoms, 210 k-points, 6 steps) on 16 vCPUs (AMD EPYC), summing to 55 s.", "r²SCAN single point with band energies, 2 runs (4 atoms, 16×16×16 k-mesh, spin-polarised): 14 s (bands at 5 k-points) and 18 s (bands at 145 k-points) on 4 vCPUs (AMD EPYC).", "Together these used 44 vCPU-minutes."]}}